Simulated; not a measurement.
{"formula": "Mn3RhS6", "space_group": "R-3", "property": "magnetic ground state among collinear orders", "method": {"name": "r²SCAN", "program": "dft", "known_error": "On metals of V to Ni other than oxides and halides in our tests, it told rightly whether a magnet has a net moment or is an antiferromagnet in 82 of 96, made strong magnets' net moments 14% too large on average, and gave moments to 13 of 22 that have no magnetic order. Its competing phases and elements may have used one too. Put on one zero, their energies agreed within 0.13 meV per atom in nine of ten, but about one magnetic run in fifty ended in another state."}, "notes": ["The moments are spins alone, and a site's is that within a sphere whose radius is about 0.4 of its atom's shortest bond.", "A label such as Mn1 counts that element's sites, in the structure's order.", "Without a U, r²SCAN can turn an insulating sulfide or selenide with moments into a metal, as r²SCAN did GaV₄S₈ in our tests, though most such metals had no gap in HSE06 either.", "r²SCAN can give a metal moments that are too large, or that the real one lacks, and can choose the wrong order."], "caution": "Some of these results are doubtful; see the notes after them.", "structure": {"cell": {"a": 6.02, "c": 16.695}, "sites": [["Mn", "3a", 0, 0, 0], ["Mn", "6c", 0, 0, 0.3256], ["Rh", "3b", 0, 0, 0.5], ["S", "18f", -0.0129, 0.3363, 0.7473]], "relaxed_in": "r²SCAN", "starting_structure": "a calculated one from the Alexandria database"}, "values": {"magnetic_order": "antiferromagnetic", "kind_of_order_is_decided_in_this_method": false, "net_moment_μB_per_formula_unit": 0.0, "site_moments_μB": {"Mn1": [3.8, -3.8], "Mn2": [3.38, -3.38], "S": 0.0}, "list_of_orders": [{"order": "parallel spins (0.4 μB on Rh)", "energy_meV_per_magnetic_atom": 0}, {"order": "spins opposed in none of the Mn1–Mn2 pairs at 3.51 Å, none of the Mn2–Mn2 pairs at 3.52 Å and all of the Mn1–Mn2 pairs at 5.40 Å", "energy_meV_per_magnetic_atom": 2.5}, {"order": "spins opposed in 1/3 of the Mn1–Mn2 pairs at 3.51 Å, 2/3 of the Mn2–Mn2 pairs at 3.52 Å and none of the Mn1–Mn2 pairs at 5.40 Å", "energy_meV_per_magnetic_atom": 7.7}, {"order": "the ground state's order (spins opposed in 2/3 of the Mn1–Mn2 pairs at 3.51 Å, 2/3 of the Mn2–Mn2 pairs at 3.52 Å and all of the Mn1–Mn2 pairs at 5.40 Å)", "energy_meV_per_magnetic_atom": 10.8}]}, "ground_state": {"method": "r²SCAN", "program": "dft", "energy_above_hull_meV_per_atom": 85}, "notes_on_the_results": {"notes": ["By their coarse meshes of k-points, the list's energies can be several meV off.", "The magnetic order is undecided, since the lowest states are too close to rank with confidence. One of them has a net moment of 12.0 μB per formula unit, and the values are for another. Spins are opposed in 2/3 of the Mn1–Mn2 pairs at 3.48 Å and in 2/3 of the Mn2–Mn2 pairs at 3.48 Å. The spins form alternating (011) layers, 1.7 Å apart.", "This is the lowest state found from 18 collinear starts. The list's distances and energies, per Mn, are from rougher runs with fewer k-points, on the structure relaxed from parallel spins. With the two compared states relaxed and with the full k-points, this state lies 2.4 meV per Mn below parallel spins. The list leaves out further states, from +24 up.", "In its magnetic order, a distortion strains the crystal by up to 1.5%, which is averaged out in the structure that is given. Before that averaging, Mn2 has 6 S at 2.36 to 2.46 Å; Mn1 has 6 S (2 at 2.41 and 4 at 2.46 Å)."]}}